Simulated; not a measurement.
{"formula": "C5H4CuN3O", "space_group": "Pnma", "property": "effective masses", "method": {"name": "r²SCAN+rVV10 without spin–orbit coupling or phonons, as the bare bands' conductivity masses, averaged over each edge's carriers at 300 K", "program": "The DFT code and BoltzTraP2 26.3.1"}, "notes": ["A carrier's mass is the harmonic mean over directions.", "The distance to the next band is the least at one k-point, among the states within 0.1 eV of the edge.", "Coordinates of k are in the reciprocal axes of the conventional cell.", "The remaining notes are on the crystal's structure and ground state.", "r²SCAN+rVV10 puts Cu's and Ag's filled d levels too high, so such a compound's gap is typically 0.6 to 1.1 eV too narrow, and can close."], "caution": "Some of these results are doubtful; see the notes after them.", "structure": {"cell": {"a": 5.72, "b": 11.679, "c": 8.733}, "sites": [["Cu", "4c", 0.1832, 0.25, 0.147], ["C", "4c", 0.1208, 0.25, 0.4921], ["C", "8d", 0.0436, 0.5271, 0.8546], ["C", "8d", 0.1197, 0.0753, 0.9155], ["O", "4c", 0.1979, 0.25, 0.6192], ["N", "4c", 0.0411, 0.25, 0.3647], ["N", "8d", 0.077, 0.1039, 0.0623], ["H", "8d", 0.0771, 0.5498, 0.7364], ["H", "8d", 0.213, 0.1366, 0.8451]], "relaxed_in": "r²SCAN+rVV10", "starting_structure": "a measured one from the Crystallography Open Database"}, "values": {"electron_mass_mₑ": 5.7, "electron_masses_by_direction_mₑ": {"along c": 3.0, "along a": 7.1, "along b": 23}, "electron_density_of_states_mass_mₑ": 7.8, "effective_density_of_conduction_states_at_300_K_per_cm3": 5.5e+20, "conduction_bottom_at": "Γ", "distance_to_the_next_conduction_band_eV": 0.0, "hole_mass_mₑ": 8.1, "hole_masses_by_direction_mₑ": {"along b": 4.1, "along a": 10, "along c": 40}, "hole_density_of_states_mass_mₑ": 13, "effective_density_of_valence_states_at_300_K_per_cm3": 1.2e+21, "valence_top_at": "near k = (0.28, 0, 0)", "distance_to_the_next_valence_band_eV": 0.0}, "ground_state": {"method": "r²SCAN+rVV10", "program": "dft", "energy_above_hull_meV_per_atom": 247, "magnetic_order": "none"}, "notes_on_the_results": {"notes": ["The valence band comes within 0.02 eV of its top at Γ too.", "HSE06 puts a band edge in another valley, so the masses may differ from these.", "The gap of these bands, 1.09 eV, is well under HSE06's with spin–orbit coupling, 2.12, so their edges may be other states than the real ones, or have other shapes.", "The remaining notes are on the crystal's structure and ground state.", "Its volume ends 6% smaller than in the measured structure from which it began."], "on_the_method": {"known_error": "We have no test on bands as narrow as its electrons' and holes', whose masses depend strongly on the functional, and whose real carriers often hop as small polarons."}}, "run_times": {"this_property": ["r²SCAN+rVV10 single point with band energies, 6 runs (56 atoms, 16 k-points): from 11 s (bands at 1 k-point) to 1.7 min (bands at 320 k-points) on 16 vCPUs (AMD EPYC), summing to 5.3 min.", "BoltzTraP2, band interpolation and Boltzmann transport (56 atoms, 12 bands, 396 irreducible k-points): 6 s on 4 vCPUs (AMD EPYC).", "Together these used 85 vCPU-minutes."]}}